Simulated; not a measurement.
{"formula": "SnTe2", "space_group": "I-42d", "property": "orbital make-up of the electronic states", "method": {"name": "r²SCAN+rVV10, with Löwdin's projections of the states", "program": "our DFT code", "known_error": "In our tests on 61 crystals, our DFT code and VASP agreed within 0.05 eV on a centre and 1 point on a share nine times in ten, but another choice of orbitals often changes a share by 10 to 60% of itself, and typically moves a centre by 0.1 eV, or by 0.3 for an early metal's d and 0.7 for a metal's p."}, "notes": ["Our DFT code projects the states on free atoms' orbitals, made orthogonal by Löwdin's method, and our own script averages over energy, so counts and shares are approximate.", "A shell's centre is the mean energy of the middle 80% of its filled states, over all its element's atoms, and its marks are the means around their 10% and 90% points. Its count includes its share of the bonds, so a formally empty shell has one too.", "Energies are from the valence-band top, and states are counted down to −17 eV. A shell may have gaps between its marks, so its centre is a mean and needn't be a level. Weight in a distant band can pull a mark far out, and the centre too.", "The shares of the highest filled and the lowest empty state are means over any states that are degenerate with them. Those within 0.3 eV can differ, since a flatter band nearby can outweigh that state.", "The rest of the states lies in shells that aren't named, such as most elements' outer s, or in no orbital, as between the atoms.", "These states are calculated without spin–orbit coupling, which would split Sn 5p and Te 5p.", "The remaining notes are on the crystal's structure and ground state.", "Without spin–orbit coupling, a narrow gap in r²SCAN+rVV10 of a compound of Sb, Te, Hg or Tl can be too wide as well as too narrow.", "With spin–orbit coupling a gap in r²SCAN+rVV10 is usually too narrow, so it needn't be nearer the real one than the gap without."], "structure": {"cell": {"a": 6.184, "c": 11.783}, "sites": [["Sn", "4a", 0, 0, 0], ["Te", "8d", 0.2852, 0.25, 0.125]], "relaxed_in": "r²SCAN+rVV10", "starting_structure": "a calculated one from the Open Quantum Materials Database"}, "values": {"filled_shells": {"Sn 5s": {"electrons_per_atom": 1.4, "centre_eV": -8.09, "lower_mark_eV": -12.1, "upper_mark_eV": -5.7}, "Sn 5p": {"electrons_per_atom": 2.3, "centre_eV": null, "lower_mark_eV": null, "upper_mark_eV": -1.9}, "Te 5s": {"electrons_per_atom": 1.8, "centre_eV": -10.83, "lower_mark_eV": -12.1, "upper_mark_eV": -5.8}, "Te 5p": {"electrons_per_atom": 4.3, "centre_eV": -2.22, "lower_mark_eV": -5.1, "upper_mark_eV": -0.5}}, "shares_within_0.3_eV_of_the_valence_band_top_percent": {"Te 5p": 95, "Sn 5p": 2, "Te 5s": 1, "the rest": 2}, "shares_within_0.3_eV_of_the_conduction_band_bottom_percent": {"Te 5p": 62, "Sn 5s": 28, "Sn 5p": 5, "the rest": 5}, "shares_of_the_highest_filled_state_percent": {"Te 5p": 97, "the rest": 2}, "shares_of_the_lowest_empty_state_percent": {"Te 5p": 62, "Sn 5s": 30, "Sn 5p": 4, "the rest": 5}}, "ground_state": {"method": "r²SCAN+rVV10", "program": "our DFT code", "energy_above_hull_meV_per_atom": 64, "magnetic_order": "none"}, "notes_on_the_results": {"notes": ["Part of Sn 5p lies far down, among the s bands, which pull its lower mark down to −11.1 eV, and can pull its centre too, which comes out at −4.38 eV, so neither is given as a value.", "The remaining notes are on the crystal's structure and ground state.", "Another structure of this formula, one built by analogy with a form of SnS₂, in space group P6_3mc, lies 21 meV per atom below the crystal."]}, "run_times": {"this_property": ["Our DFT code, r²SCAN+rVV10 single point with density of states (6 atoms, 6×6×6 k-mesh, 10×10×10 k-mesh for the density of states): 38 s on 16 vCPUs (Intel Xeon)."]}}